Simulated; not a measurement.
{"material": "amorphous Zr₇₅La₁₇Hf₈ oxide", "family": "amorphous high-κ oxides", "design": {"base": "Zr", "second": "Hf", "second_percent": 8, "third": "La", "third_percent": 17, "fourth": null, "fourth_percent": 0, "nitrogen": 0}, "nominal_atomic_percent": {"Hf": 2.74, "La": 5.83, "O": 65.69, "Zr": 25.73}, "method": "The learned potential PET-MAD-S 1.6 cooled 6 melts of about 102 atoms (starting temperature 3600 to 4300 K) at 80 to 94 K/ps, with its pressure corrected to DFT's, to 45% of their starting temperature, and then to 300 K in a few ps. r²SCAN+rVV10 then relaxed each glass's atoms and volume at 0 K. Springs kept the hot anions from pairing. So fast a quench leaves more disorder than a real glass has, and the composition may really crystallise or unmix. VASP then calculated the cells in r²SCAN+rVV10 at one k-point, without spin. A cell counts as relaxed if no force is over 0.15 eV/Å. A learned potential proposes how the ions follow a strain or a field, and directions in which it slides are pinned. That can leave one cell's modulus a fifth too high. The moduli are Voigt's averages, an upper bound. Neighbours are counted within 1.32 times the cation's usual distance to its three nearest anions, and their means are over the cations. The mean bond length averages each kind of bond's median. The formation energy is from the elements' crystals and molecules, whose runs had their own cutoff and k-meshes, with no correction. The electrons' responses are plain r²SCAN's. The spectrum is of independent electrons on a finer mesh, with the empty bands raised by HSE06's shift. Tauc's line is fitted where α is 30,000 to 200,000 per cm, and no gap is given where it ends well below the cells' lowest transitions. The index is at 633 nm, from ε∞ in a finite field, with that spectrum's dispersion.", "check_against_measurements": {"summary": "Against measurements on dense films and bulk glasses of oxides and oxynitrides, this method's mean error, and its root-mean-square error in a change, were: density 1% low and 5% (45 cases); Young's modulus 18% low and 21% (29 cases); index 1% high and 3% (34 cases); dielectric constant κ 3% low and 37% (76 cases); Tauc gap 13% low and 23% (31 cases, and 1 with no value). Over amorphous materials of all sorts, they were 1% high and 2% for 50 bond lengths, and 1% high and 13% for 53 coordination numbers. No formation energy or thermal conductivity was compared.", "properties": {"density": {"bar": "met", "least_change_taken_as_resolved": "12%"}, "Young's modulus": {"bar": "missed, with an error in a change of 21% (23% among films), against a bar of 11% and 64% for predicting no change", "least_change_taken_as_resolved": "26%"}, "refractive index": {"bar": "missed, with an error in a change of 4.1% among films, against a bar of 3.5% and 19% for predicting no change", "least_change_taken_as_resolved": "7%"}, "dielectric constant κ": {"bar": "missed, with an error in a change of 37% (45% among films), against a bar of 15% and 90% for predicting no change", "least_change_taken_as_resolved": "57%"}, "Tauc gap": {"bar": "missed, with an error in a change of 23%, against a bar of 9% and 39% for predicting no change", "least_change_taken_as_resolved": "26%"}, "mean bond length": {"bar": "missed, with an error in a change of 2.7% among films, against a bar of 2% and 22% for predicting no change", "least_change_taken_as_resolved": "4%"}, "mean coordination number": {"bar": "missed, with an error in a change of 13% (15% among films), against a bar of 10% and 69% for predicting no change", "least_change_taken_as_resolved": "17%"}}}, "known_limit": "In the comparison with measurements, five of nine films with much La or Zr had a calculated κ of 1.6 to 1.8 times the measured one, though two of LaLuO₃ had a third too little. So a rise in κ that comes from adding either may not be real.", "density_g_per_cm3": {"mean": 5.993, "standard_error": 0.021, "cells": 6}, "youngs_modulus_gpa": {"mean": 129.155, "standard_error": 6.673, "cells": 6}, "refractive_index": {"mean": 2.162, "standard_error": 0.006, "cells": 4}, "static_dielectric_constant": {"mean": 23.567, "standard_error": 0.985, "cells": 4}, "tauc_gap_ev": {"mean": 5.164, "standard_error": 0.052, "cells": 4}, "mean_coordination": {"mean": 6.627, "standard_error": 0.041, "cells": 6}, "mean_bond_length_angstrom": {"mean": 2.2, "standard_error": 0.005, "cells": 6}, "formation_energy_ev_per_atom": {"mean": -3.7, "standard_error": 0.006, "cells": 6}, "reuss_lower_bound_on_youngs_modulus_gpa": 118.197, "neighbours": {"Hf": {"O": {"number": 6.588, "median_distance_angstrom": 2.119}}, "La": {"O": {"number": 7.694, "median_distance_angstrom": 2.515}}, "O": {"Hf": {"number": 0.28, "median_distance_angstrom": 2.119}, "La": {"number": 0.692, "median_distance_angstrom": 2.515}, "Zr": {"number": 2.49, "median_distance_angstrom": 2.122}}, "Zr": {"O": {"number": 6.385, "median_distance_angstrom": 2.122}}}, "spectrum": {"note": "Near and below the gap it includes the defect states that so fast a quench leaves.", "photon_energy_ev": [4.2, 4.7, 5.2, 5.7, 6.2, 6.7, 7.2, 7.7, 8.2], "epsilon_2": [0.0, 0.001, 0.057, 0.516, 1.819, 3.702, 5.179, 5.691, 5.719]}, "notes_on_the_results": {"remarks": ["HSE06's highest filled and lowest empty levels at Γ, which may be a defect's, lie 4.89, 5.11, 4.56, 5.24 eV apart in the cells. It puts the six levels on each side of the gap 1.12 eV further apart, on average, than r²SCAN does.", "Tauc's line is fitted to the cells' mean r²SCAN spectrum of independent electrons, raised by that much, where α is 30,000 to 200,000 cm⁻¹. α first reaches 10,000 cm⁻¹ at 5.30 eV and 100,000 cm⁻¹ at 5.90 eV.", "The cells' own indices are 2.157, 2.168, 2.175, 2.149, and those cells' mean density is 6.001 g/cm³."]}, "run_times": ["melt and quench on the learned potential PET-MAD-S 1.6 (with VASP's single points, to correct its pressure), 6 runs (99 to 102 atoms): 5,313 to 8,990 s each on 4 vCPUs (AMD EPYC).", "r²SCAN+rVV10 relaxation in VASP, 6 runs (99 to 102 atoms): 318 to 1,070 s each on 16 vCPUs (AMD EPYC, Intel Xeon).", "r²SCAN response to a field in VASP, 4 runs (99 to 102 atoms): 1,966 to 4,041 s each on 16 vCPUs (AMD EPYC, Intel Xeon).", "r²SCAN response to a field in VASP (again, by damped steps, as the Born charges had missed their sum rule) (102 atoms): 4,430 s on 16 vCPUs (AMD EPYC).", "r²SCAN+rVV10 force constants in VASP, 4 runs (99 to 102 atoms): 673 to 1,119 s each on 16 vCPUs (AMD EPYC).", "r²SCAN+rVV10 elastic constants in VASP, 6 runs (99 to 102 atoms): 959 to 1,754 s each on 16 vCPUs (AMD EPYC, Intel Xeon).", "HSE06 levels in VASP, 4 runs (99 to 102 atoms): 189 to 520 s each on 16 vCPUs (AMD EPYC).", "r²SCAN optical spectrum in VASP, 4 runs (99 to 102 atoms): 732 to 1,266 s each on 16 vCPUs (AMD EPYC, Intel Xeon)."]}